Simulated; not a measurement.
{"title": "N in place of P, by its depth in InP(110)", "sort": "surface segregation", "process": "epitaxy on InP from the vapour, or its doping, pretreatment or contamination", "equation": "N (deep) + P (shallow) → N (shallow) + P (deep)", "surface": "InP(110): unreconstructed, and the face of cleavage rather than the usual one of growth. It is clean.", "series": [{"series": "surface segregation, as the dopant changes (its sublattice: anion sites; crystal: InP; face: (110); cover: none)", "what_changes": "the dopant", "here": "N"}, {"series": "surface segregation, as the face changes (dopant: N; its sublattice: anion sites; crystal: InP; cover: none)", "what_changes": "the face", "here": "(110)"}, {"series": "surface segregation, as the crystal changes (dopant: N; its sublattice: anion sites; face: (110); cover: none)", "what_changes": "the crystal", "here": "InP"}], "method": {"slab": "The slab has 9 atomic layers, and was built at the bulk's r²SCAN+rVV10 lattice constants. Its lowest layer is held, as is the underside's ending of H. The top's reconstruction and cover were chosen, and weren't tested against others. The dopant was relaxed from the lattice's sites. No other form, such as an interstitial, was searched for. For this record DFT relaxed all but the 24 held atoms of the slab's 120 (In₅₄P₅₃NH₁₂), in a periodic cell of 12.49 by 11.77 Å at 90° (1.47 nm²) that is 30 Å high.", "dft": "Plane-wave PAW DFT in our DFT code, with a cutoff of 510 eV (around which the plane waves fade out), a 2×2 mesh of k-points shifted from Γ by 0.5 and 0.5 of a step, Gaussian smearing of 0.02 eV and a dipole correction. Structures were converged on r²SCAN+rVV10's own forces, to 0.03 eV/Å unless a doubt says otherwise, by our optimiser, in which a learned potential only chooses the next point. Each energy is then a single point with a search for lower electronic states, magnetic ones included. The values in HSE06-D3(BJ), rev-vdW-DF2, RPBE and ωB97M-V are such single points on r²SCAN+rVV10's structures, and not those methods' own minima or saddles. RPBE has no dispersion term, so can put a state that dispersion binds, as it does a large adsorbed molecule, far too high.", "search": "Each slab was relaxed by DFT from the built lattice, with no search for rebuilt forms, so a lower form may exist."}, "known_errors": ["This sort of step missed our check against measurements. Against 6 measured segregation enthalpies on Si(001) and Ge(001), r²SCAN+rVV10 was off by 0.29 eV on average (53% of their mean size), and too low in 4. On the same structures the error was 0.30 eV (53%) in HSE06-D3(BJ), 0.26 eV (47%) in rev-vdW-DF2, 0.28 eV (51%) in RPBE. Of 9 differences over 0.3 eV between those cases, r²SCAN+rVV10 had the right sign in 8, and was off by 0.39 eV (72%) on average. The references are all one laboratory's, from growth that may not have reached equilibrium, and no compound was checked.", "On our structures, mostly of non-metals, VASP's single points repeated 133 of r²SCAN+rVV10's barriers to 0.008 eV on average (1% of their mean size), and 159 reaction energies to 0.012 eV (1%). A finer k-mesh moved such values by under 0.01 eV on average (under 1%), and by 0.17 eV at most.", "Segregation energies can depend more on the k-mesh than that average, where the dopant gives a carrier. A dopant can also give its carrier to the surface's own states, and its energy then needn't have levelled off by the deep reference's layer.", "Energies are electronic ones, extrapolated to no smearing, with no zero-point, thermal or entropy terms and no spin–orbit coupling. They hold for this slab and coverage, and the slab's size wasn't varied for this case."], "values": [{"quantity": "segregation energy to the top atomic layer", "definition": "The neutral slab's energy with the N atom there, less that with it in the sixth atomic layer, so it's negative where the shallower site is favoured. There is one N atom to 147 Å² of the face, so neither state is the dilute bulk's.", "eV": {"r²SCAN+rVV10": 0.05, "HSE06-D3(BJ)": -0.07, "rev-vdW-DF2": 0.11, "RPBE": 0.06, "ωB97M-V": 0.05}, "agreement": "The slab's 4 methods with dispersion disagree on the sign, and span 0.18 eV. RPBE, without dispersion, has the same sign as r²SCAN+rVV10."}, {"quantity": "segregation energy to the second atomic layer", "definition": "As for the value before, at this site.", "eV": {"r²SCAN+rVV10": -0.18, "HSE06-D3(BJ)": -0.2, "rev-vdW-DF2": -0.15, "RPBE": -0.17, "ωB97M-V": -0.2}, "agreement": "The slab's 4 methods with dispersion agree on the sign, and span 0.05 eV, or 28% of r²SCAN+rVV10's value. RPBE, without dispersion, has the same sign as r²SCAN+rVV10."}, {"quantity": "segregation energy to the third atomic layer", "definition": "As for the value before, at this site.", "eV": {"r²SCAN+rVV10": 0.09, "HSE06-D3(BJ)": 0.09, "rev-vdW-DF2": 0.08, "RPBE": 0.09, "ωB97M-V": 0.1}, "agreement": "The slab's 4 methods with dispersion agree on the sign, and span 0.02 eV. RPBE, without dispersion, has the same sign as r²SCAN+rVV10."}, {"quantity": "segregation energy to the fourth atomic layer", "definition": "As for the value before, at this site.", "eV": {"r²SCAN+rVV10": -0.02, "HSE06-D3(BJ)": -0.02, "rev-vdW-DF2": -0.02, "RPBE": -0.02, "ωB97M-V": -0.02}, "agreement": "The slab's 4 methods with dispersion agree on the sign, and span 0.00 eV."}], "states": {"about": "All of these are r²SCAN+rVV10's, unless a key names another method. An atom's number is its place in the cell, and a bonded neighbour is any atom within about 1.3 times the sum of the covalent radii, which at a saddle can be a mere contact. A slab's gap and edges are those of the whole thin slab at its k-points, surface states and underside included, so they aren't the material's own. Those points omit Γ, so they can overstate even the slab's gap, and serve only to compare states. The dipole is the whole cell's, and is positive where its positive end is on top.", "each": [{"state": "N in the top atomic layer", "formula": "In₅₄P₅₃NH₁₂", "forms_relaxed_by_dft": 1, "bonded_neighbours_Å": {"N4": "In8 2.10, In7 2.10, In16 2.14"}, "bader_charges_e": {"N4": -1.44}, "gap_eV": {"r²SCAN+rVV10": 1.83, "HSE06-D3(BJ)": 2.26}, "band_edges_from_the_vacuum_eV": {"r²SCAN+rVV10": {"highest_filled": -5.41, "lowest_empty": -3.58}, "HSE06-D3(BJ)": {"highest_filled": -5.61, "lowest_empty": -3.35}}, "dipole_e_Å": 0.05, "positions_Å": "N4 2.08 4.36 23.61; In7 0.19 5.26 23.55; In8 3.97 5.26 23.55; In16 2.08 2.89 22.06"}, {"state": "N in the second atomic layer", "formula": "In₅₄P₅₃NH₁₂", "forms_relaxed_by_dft": 1, "bonded_neighbours_Å": {"N20": "In8 2.17, In23 2.23, In22 2.23, In32 2.24"}, "bader_charges_e": {"N20": -1.46}, "gap_eV": {"r²SCAN+rVV10": 1.72, "HSE06-D3(BJ)": 2.15}, "band_edges_from_the_vacuum_eV": {"r²SCAN+rVV10": {"highest_filled": -5.6, "lowest_empty": -3.88}, "HSE06-D3(BJ)": {"highest_filled": -5.8, "lowest_empty": -3.65}}, "dipole_e_Å": -0.07, "positions_Å": "In8 4.16 5.70 23.31; N20 4.16 7.26 21.80; In22 2.33 8.53 21.96; In23 5.99 8.53 21.96; In32 4.16 5.95 19.99"}, {"state": "N in the third atomic layer", "formula": "In₅₄P₅₃NH₁₂", "forms_relaxed_by_dft": 1, "bonded_neighbours_Å": {"N28": "In40 2.23, In32 2.24, In31 2.24, In16 2.25"}, "bader_charges_e": {"N28": -1.46}, "gap_eV": {"r²SCAN+rVV10": 1.67, "HSE06-D3(BJ)": 2.09}, "band_edges_from_the_vacuum_eV": {"r²SCAN+rVV10": {"highest_filled": -5.56, "lowest_empty": -3.89}, "HSE06-D3(BJ)": {"highest_filled": -5.75, "lowest_empty": -3.66}}, "dipole_e_Å": -0.03, "positions_Å": "In16 2.08 3.04 21.69; N28 2.08 4.33 19.84; In31 0.24 5.61 19.83; In32 3.92 5.61 19.83; In40 2.08 3.02 18.04"}, {"state": "N in the fourth atomic layer", "formula": "In₅₄P₅₃NH₁₂", "forms_relaxed_by_dft": 1, "bonded_neighbours_Å": {"N44": "In32 2.22, In56 2.23, In47 2.24, In46 2.24"}, "bader_charges_e": {"N44": -1.46}, "gap_eV": {"r²SCAN+rVV10": 1.63, "HSE06-D3(BJ)": 2.05}, "band_edges_from_the_vacuum_eV": {"r²SCAN+rVV10": {"highest_filled": -5.58, "lowest_empty": -3.95}, "HSE06-D3(BJ)": {"highest_filled": -5.78, "lowest_empty": -3.73}}, "dipole_e_Å": -0.05, "positions_Å": "In32 4.16 5.96 19.56; N44 4.16 7.26 17.76; In46 2.32 8.55 17.79; In47 6.00 8.55 17.79; In56 4.16 5.96 15.95"}, {"state": "N in the sixth atomic layer", "formula": "In₅₄P₅₃NH₁₂", "forms_relaxed_by_dft": 1, "bonded_neighbours_Å": {"N68": "In56 2.23, In80 2.23, In71 2.24, In70 2.24"}, "bader_charges_e": {"N68": -1.46}, "gap_eV": {"r²SCAN+rVV10": 1.66, "HSE06-D3(BJ)": 2.09}, "band_edges_from_the_vacuum_eV": {"r²SCAN+rVV10": {"highest_filled": -5.57, "lowest_empty": -3.91}, "HSE06-D3(BJ)": {"highest_filled": -5.77, "lowest_empty": -3.67}}, "dipole_e_Å": -0.05, "positions_Å": "In56 4.16 5.96 15.42; N68 4.16 7.26 13.61; In70 2.32 8.54 13.61; In71 6.00 8.54 13.61; In80 4.16 5.96 11.79"}]}, "run_times": ["r²SCAN+rVV10 relaxation in our DFT code, with the learned potential PET-MAD choosing the steps, 5 runs (120 atoms): 136 to 479 s each on 16 vCPUs (AMD EPYC, Intel Xeon).", "r²SCAN+rVV10 single point in our DFT code, with a search for lower electronic states, 5 runs (120 atoms): 189 to 977 s each on 16 vCPUs (AMD EPYC, Intel Xeon).", "rev-vdW-DF2 single point in our DFT code, with a search for lower electronic states, 5 runs (120 atoms): 103 to 207 s each on 16 vCPUs (AMD EPYC, Intel Xeon).", "RPBE single point in our DFT code, with a search for lower electronic states, 5 runs (120 atoms): 88 to 155 s each on 16 vCPUs (AMD EPYC, Intel Xeon).", "HSE06-D3(BJ) single point in our DFT code, with a search for lower electronic states, 5 runs (120 atoms): 29 to 38 s each on one H100.", "ωB97M-V single point in our DFT code, with a search for lower electronic states, 5 runs (120 atoms): 91 to 103 s each on one H100."]}